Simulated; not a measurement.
{"formula": "Ba2NiCu2", "space_group": "R-3m", "property": "electric field gradients and quadrupole couplings", "method": {"name": "r²SCAN+rVV10", "program": "our DFT code", "known_error": "These runs use our DFT code's usual PAW data, as the ground state did."}, "notes": ["The gradients are for atoms at rest. Vzz is the tensor's principal value of largest size. A coupling is the size of eQVzz/h, for the isotope's tabulated quadrupole moment Q (Stone, IAEA, INDC(NDS)-0833, 2021).", "The gradients are those of the magnetic state, whose order, uneven filling of the orbitals or slight distortion can give a site a gradient or an asymmetry that the structure's symmetry forbids. Where it makes a site's atoms differ, the largest is given. An NQR line leaves out the hyperfine field of that order, which would split it.", "The remaining notes are on the crystal's structure and ground state.", "r²SCAN+rVV10 can give a metal moments that are too large, or that the real one lacks, and can choose the wrong order."], "caution": "Some of these results are doubtful; see the notes after them.", "values": {"sites": {"Ba": {"Vzz_1e21_V_per_m2": -5.68, "asymmetry": 0.0, "isotope": "137Ba", "quadrupole_coupling_size_MHz": 32.4, "highest_NQR_line_MHz": 16.2}, "Ni": {"Vzz_1e21_V_per_m2": 2.6, "asymmetry": 0.0, "isotope": "61Ni", "quadrupole_coupling_size_MHz": 10.2, "highest_NQR_line_MHz": 5.09}, "Cu": {"Vzz_1e21_V_per_m2": 7.11, "asymmetry": 0.0, "Vzz_axis": "along c", "isotope": "63Cu", "quadrupole_coupling_size_MHz": 37.8, "highest_NQR_line_MHz": 18.9}}}, "structure": {"cell": {"a": 4.189, "c": 27.398}, "sites": [["Ba", "6c", 0, 0, 0.4281], ["Ni", "3a", 0, 0, 0], ["Cu", "6c", 0, 0, 0.3199]], "relaxed_in": "r²SCAN+rVV10", "starting_structure": "a calculated one from the Alexandria database"}, "ground_state": {"method": "r²SCAN+rVV10", "program": "our DFT code", "energy_above_hull_meV_per_atom": 52, "magnetic_order": "antiferromagnetic"}, "notes_on_the_results": {"notes": ["The gradient at Ni is less sure than the known error says. In our repeats of gradients over 0.3 × 10²¹ V/m² that passed our other checks, our DFT code's and VASP's sizes differed by over a quarter at 17 of 48 sites of Ni, against 4% of the sites of most other elements.", "At Ba and Ni, a coarser mesh of k-points may change the gradient by up to a quarter, or by 0.04 × 10²¹ V/m² where it is small.", "The remaining notes are on the crystal's structure and ground state.", "Relaxing the crystal in its magnetic order failed or led to another order, so its structure is not its own minimum."]}, "run_times": {"this_property": ["Our DFT code, r²SCAN+rVV10 single point with electric field gradients (10 atoms, 1,600 k-points, spin-polarised): 2.3 min on 16 vCPUs (Intel Xeon).", "Our DFT code, r²SCAN+rVV10 single point with electric field gradients on a coarser k-mesh as a check (10 atoms, 675 k-points, spin-polarised): 72 s on 16 vCPUs (Intel Xeon).", "Together these used 56 vCPU-minutes."]}}